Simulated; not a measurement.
{"formula": "CaCuGa", "space_group": "C2/m", "property": "orbital make-up of the electronic states", "method": {"name": "r²SCAN, with Löwdin's projections of the states", "program": "our DFT code", "known_error": "In our tests on 61 crystals, our DFT code and VASP agreed within 0.05 eV on a centre and 1 point on a share nine times in ten, but another choice of orbitals often changes a share by 10 to 60% of itself, and typically moves a centre by 0.1 eV, or by 0.3 for an early metal's d and 0.7 for a metal's p."}, "notes": ["Our DFT code projects the states on free atoms' orbitals, made orthogonal by Löwdin's method, and our own script averages over energy, so counts and shares are approximate.", "A shell's centre is the mean energy of the middle 80% of its filled states, over all its element's atoms, and its marks are the means around their 10% and 90% points. Its count includes its share of the bonds, so a formally empty shell has one too.", "Energies are from the Fermi level, and states are counted down to −12 eV, or −17 for Ga 4s and Ga 4p. A shell may have gaps between its marks, so its centre is a mean and needn't be a level. Weight in a distant band can pull a mark far out, and the centre too.", "Densities of states are of both spins, and are converged to about 5%, except beside narrow peaks and in dips. Those at the Fermi level are averaged over about 0.1 eV, so beside a steep edge they take in its tail.", "The rest of the states lies in shells that aren't named, such as most elements' outer s, or in no orbital, as between the atoms. Most metals' empty p shells aren't projected on, so their neighbours' counts and shares take in part of that weight.", "The empty d shell of Ca is projected on for the shares, and not for the counts.", "The d shell of Ca is wide enough to take in part of the neighbours' states, so its weight at the Fermi level can be too high."], "caution": "The crystal's structure or ground state is in some doubt; see the notes after the results.", "structure": {"cell": {"a": 10.057, "b": 4.419, "c": 7.211, "beta": 133.01}, "sites": [["Ca", "4i", 0.0555, 0, 0.3099], ["Cu", "4i", 0.3351, 0, 0.2667], ["Ga", "4i", 0.3304, 0, 0.8968]], "relaxed_in": "r²SCAN", "starting_structure": "a calculated one from the Materials Project"}, "values": {"filled_shells": {"Cu 3d": {"electrons_per_atom": 9.8, "centre_eV": -3.0, "lower_mark_eV": -3.5, "upper_mark_eV": -2.3}, "Ga 4s": {"electrons_per_atom": 1.4, "centre_eV": -6.19, "lower_mark_eV": -8.3, "upper_mark_eV": -1.7}, "Ga 4p": {"electrons_per_atom": 2.9, "centre_eV": -2.22, "lower_mark_eV": -5.4, "upper_mark_eV": -0.4}}, "states_at_the_fermi_level_per_eV_per_atom": 0.43, "mean_states_per_eV_per_atom_in_ranges_from_the_fermi_level": {"−1.5 to 0 eV": 0.47, "−0.3 to 0 eV": 0.46, "0 to 0.3 eV": 0.43, "0 to 1.5 eV": 0.39}, "shares_at_the_fermi_level_percent": {"Ga 4p": 42, "Ca 3d": 31, "Cu 3d": 7, "Ga 4s": 4, "the rest": 16}, "states_at_the_fermi_level_per_eV_per_atom_of_its_element": {"Ca 3d": 0.4, "Cu 3d": 0.094, "Ga 4s": 0.047, "Ga 4p": 0.54}}, "ground_state": {"method": "r²SCAN", "program": "our DFT code", "energy_above_hull_meV_per_atom": 23, "magnetic_order": "none"}, "notes_on_the_results": {"notes": ["Within 1.5 eV of the Fermi level the density of states, per eV and atom and averaged over about 0.1 eV, is highest (0.57) at −0.85 eV. Within 1.5 eV of the Fermi level it is lowest (0.21) at the upper end of that range.", "The remaining notes are on the crystal's structure and ground state.", "The crystal lies 23 meV per atom above another structure of this formula, one built by analogy with a form of EuCuGa, in space group Imm2."]}, "run_times": {"this_property": ["Our DFT code, r²SCAN single point with density of states, 2 runs (6 atoms, 9×9×9 k-mesh, 17×17×17 k-mesh for the density of states): 34 to 63 s each on 16 vCPUs (Intel Xeon).", "Of these, the runs added for the analysis of the shells (methods run: r²SCAN) used 17 vCPU-minutes.", "Of these, the runs added for the analysis of the Fermi level (methods run: r²SCAN) used 9.1 vCPU-minutes.", "A calculation may also rest on runs that weren't added for it."]}}